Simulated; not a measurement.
{"formula": "Sr3Cu2O4I2", "space_group": "I4/mmm", "property": "band gap", "method": {"name": "HSE06, without phonons or spin–orbit coupling", "program": "dft", "known_error": "In our tests on nine magnetic oxides of copper, HSE06's gap was always wider than the measured one, by 1.4 eV on average."}, "notes": ["Whether the gap is direct is judged in the zone of the magnetic cell, which is twice as large as the crystal's primitive cell and folds its bands.", "Spin–orbit coupling, which is left out, may narrow this gap.", "In our tests on 207 iodides, it took 0.2 eV off the gap in the median, and up to 0.5.", "HSE06 with spin–orbit coupling isn't set up here for magnets.", "The remaining notes are on the crystal's structure and ground state.", "r²SCAN+rVV10 can choose the wrong magnetic order, or give one to a crystal that really has none."], "values": {"band_gap_eV": 2.03, "gap_type": "indirect", "least_direct_gap_eV": 2.08, "band_gap_with_spin_orbit_eV": null, "sizes_of_the_largest_moments_within_atomic_spheres_μB": {"Cu": 0.66}}, "structure": {"cell": {"a": 3.968, "c": 26.811}, "sites": [["Sr", "2a", 0, 0, 0], ["Sr", "4e", 0, 0, 0.1248], ["Cu", "4e", 0, 0, 0.4365], ["O", "8g", 0, 0.5, 0.0637], ["I", "4e", 0, 0, 0.3095]], "relaxed_in": "r²SCAN+rVV10", "starting_structure": "a calculated one, made by putting other elements into a structure from the Materials Project or the Crystallography Open Database and relaxing it with the learned potential PET-OMat"}, "ground_state": {"method": "r²SCAN+rVV10", "program": "dft", "energy_above_hull_meV_per_atom": 1, "band_gap_eV": 0.36, "band_gap_with_spin_orbit_eV": 0.29, "magnetic_order": "antiferromagnetic"}, "run_times": {"this_property": ["HSE06 single point with band energies (22 atoms, 36 k-points, bands at 5 k-points, spin-polarised): 42 s on 32 vCPUs (AMD EPYC)."]}}